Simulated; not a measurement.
{"formula": "SiAsTe3", "space_group": "R-3", "property": "point defect", "of": {"defect": "Te vacancy"}, "method": {"name": "HSE06 supercell at one k-point, with the atoms held where r²SCAN+rVV10 left them after a search in PBEsol, and corrected for its size", "program": "VASP 6.6.1, with our DFT code for the band gap and the permittivities, and pydefect 0.10.1 for the correction", "known_error": "Seven anion vacancies' levels were 0.5 eV from measured ones on average."}, "notes": ["Charges from +2 to −4 were calculated, in a supercell of 50 atoms whose images lie 10.7 Å apart. There, at one mean-value k-point, away from Γ, VASP relaxed 22 defect structures with PBEsol, and then, with r²SCAN+rVV10, the best at each charge that the defect held. A relaxation stops, often at its first step in the second functional, once it is predicted to gain under 4 meV more in the first or 8 meV in the second, and that gain is counted. One that runs out of steps may have up to 50 meV left. The size correction (after Kumagai and Oba) uses a static permittivity of 12 to 66 by axis.", "Only the nearest neighbours are listed, so longer bonds may be left out.", "The remaining notes are on the crystal's structure and ground state.", "Without spin–orbit coupling, a narrow gap in r²SCAN+rVV10 of a compound of Sb, Te, Hg or Tl can be too wide as well as too narrow.", "With spin–orbit coupling a gap in r²SCAN+rVV10 is usually too narrow, so it needn't be nearer the real one than the gap without."], "caution": "Some of these results are doubtful; see the notes after them.", "structure": {"cell": {"a": 6.964, "c": 21.235}, "sites": [["Si", "6c", 0, 0, 0.0537], ["As", "6c", 0, 0, 0.3317], ["Te", "18f", 0.0026, 0.3488, 0.9127]], "relaxed_in": "r²SCAN+rVV10", "starting_structure": "a guess, made by putting other elements into another crystal's structure, and relaxing or resizing it with learned potentials"}, "values": {"host_band_gap_eV": 1.03, "stable_charges": null, "transition_levels": [{"charges": "+2/0", "above_valence_band_eV": null, "below_conduction_band_eV": null}, {"charges": "0/-4", "above_valence_band_eV": null, "below_conduction_band_eV": null}]}, "ground_state": {"method": "r²SCAN+rVV10", "program": "our DFT code", "energy_above_hull_meV_per_atom": 2, "magnetic_order": "none"}, "notes_on_the_results": {"notes": ["VASP then ran HSE06 on five of the defect's structures and on the perfect cell, with the atoms held. Those are the states that were stable in r²SCAN or might become so, and the hybrid hasn't tested any other charge. The valence-band top is the perfect cell's highest level, moved by r²SCAN's step from its k-point to the true top, and the gap of 1.0 eV is HSE06's by our DFT code. These values leave out spin–orbit coupling, which narrows the ground state's gap by 0.11 eV.", "As the Fermi level rises through the gap, the defect's charge seems to go from +2 to 0, then −4. (+2/0) isn't settled, and came out 0.19 eV above the valence-band top and 0.84 eV below the conduction-band bottom. It takes more than one electron at once (negative U), and there the charge +1 lies 0.68 eV higher. (0/−4) isn't settled: at a charge of −1, its hole might trap itself in so polar a crystal, and no distortion that would trap it was calculated. The charge of 0 may not be stable at all, since the state at a charge of −3 may lie lower.", "Counting from the valence-band top, the study from r²SCAN+rVV10's energies, in the same gap, has (+2/0) at 0.04 eV; (0/−4) unsettled at 0.30 eV. Not all of that study's levels are settled.", "At a charge of 0, its nearest Si (at first 2.52 Å away) moves about 0.5 Å inwards, and its 2 nearest As (at first 2.90 to 2.97 Å away) move about 0.2 Å outwards. At a charge of +2, its nearest Si (at first 2.52 Å away) moves about 0.95 Å outwards, and its 2 nearest As (at first 2.90 to 2.97 Å away) move about 0.25 Å outwards, and one Si and one Te have formed a bond of 2.66 Å. At a charge of −4, one As atom nearby moves 2.9 Å, into the empty site, and then has 1 Si at 2.28 Å and 1 As at 2.43 Å.", "That near the valence-band top, and at so high a charge, (+2/0) may not lie in the gap at all, given the error of the correction for the cell's size.", "These further numbers aren't settled. By HSE06's own states, at +2, +1, 0, −2 and −4, (0/−4) lies 0.36 eV above the valence-band top."]}, "run_times": {"this_property": ["Our DFT code, r²SCAN single point, 2 runs (10 atoms): 8 s (50 k-points) and 16 s (162 k-points) on 4 vCPUs (AMD EPYC).", "Our DFT code, r²SCAN single point with band energies, 2 runs (10 atoms, 98 k-points): 9 s (bands at 89 k-points) and 10 s (bands at 67 k-points) on 16 vCPUs (AMD EPYC).", "Our DFT code, r²SCAN single point with band energies, 3 runs (10 atoms): from 6 s (81 k-points, bands at 4 k-points) to 18 s (98 k-points, bands at 45 k-points) on 4 vCPUs (AMD EPYC), summing to 37 s.", "Our DFT code, HSE06 single point with band energies (10 atoms, 4×4×4 k-mesh, bands at 2 k-points): 3.4 min on 16 vCPUs (Intel Xeon).", "Our DFT code, r²SCAN DFPT Γ-point phonons, permittivity and Born charges with their ground state (10 atoms, 98 k-points, further k-points of its own for the field's response): 1.9 min on 16 vCPUs (AMD EPYC).", "pydefect, finite-size charge corrections, 29 runs: 2 to 4 s each on 4 vCPUs, summing to 75 s.", "Its runs, timed or not, include those on the perfect crystal, and the semilocal search for the defect's structures."]}}